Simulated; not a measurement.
{"formula": "KFe2(HSeO3)(SeO3)3", "space_group": "P2", "property": "Bader charges", "method": {"name": "r²SCAN+U (U = 2.5 eV on Fe), with Bader's analysis of the density", "program": "our DFT code", "known_error": "In our tests on over 100 crystals, our DFT code's and VASP's mean charges of an element differed by 0.01 e in the median, and by about 0.3 e at most, in perchlorates, where our DFT code's match a calculation with all the electrons."}, "notes": ["Sites are numbered by element in the order of the structure's list, and are given only where an element's atoms differ by 0.05 e or more.", "A Bader charge is not an oxidation state: in a salt it's usually smaller, and in an alloy it also counts how the atoms share the space.", "Our own script averages the atoms' charges, and gives any maximum of the density on a bond between two like atoms of a non-metal or metalloid to those atoms.", "The remaining notes are on the crystal's structure and ground state.", "In our tests on oxides, the gap in r²SCAN with a U missed measured ones by 0.5 eV on average, and was about as often too wide as too narrow.", "r²SCAN+U can choose the wrong magnetic order, or give one to a crystal that really has none."], "structure": {"cell": {"a": 10.049, "b": 5.295, "c": 10.64, "beta": 97.21}, "sites": [["K", "1a", 0, -0.0059, 0], ["K", "1d", 0.5, 0.0812, 0.5], ["Fe", "2e", 0.2424, 0.0545, 0.7574], ["Fe", "2e", 0.2476, 0.5692, 0.2599], ["H", "2e", 0.4822, 0.3844, 0.7339], ["Se", "2e", 0.0978, 0.0783, 0.3554], ["Se", "2e", 0.2352, 0.5618, 0.5733], ["Se", "2e", 0.2731, 0.5498, 0.9379], ["Se", "2e", 0.4086, 0.0413, 0.1528], ["O", "2e", 0.0696, 0.1256, 0.6534], ["O", "2e", 0.0997, 0.777, 0.2986], ["O", "2e", 0.1443, 0.2468, 0.2304], ["O", "2e", 0.1793, 0.7512, 0.8379], ["O", "2e", 0.1944, 0.2707, 0.9028], ["O", "2e", 0.2116, 0.6351, 0.0744], ["O", "2e", 0.3047, 0.846, 0.6139], ["O", "2e", 0.3119, 0.4902, 0.4433], ["O", "2e", 0.3278, 0.3627, 0.6805], ["O", "2e", 0.3832, 0.8648, 0.2788], ["O", "2e", 0.4219, 0.3526, 0.2269], ["O", "2e", 0.4293, 0.0028, 0.8625]], "relaxed_in": "r²SCAN+U (U = 2.5 eV on Fe)", "starting_structure": "a calculated one from the Materials Project"}, "values": {"mean_charges_e": {"K": 0.89, "Fe": 2.0, "H": 0.66, "Se": 2.08, "O": -1.16}, "charges_of_unlike_sites_e": {"O1": -1.16, "O2": -1.14, "O3": -1.14, "O4": -1.14, "O5": -1.15, "O6": -1.17, "O7": -1.16, "O8": -1.16, "O9": -1.18, "O10": -1.14, "O11": -1.19, "O12": -1.16}, "mean_basin_volumes_Å3": {"K": 19.5, "Fe": 7.7, "H": 1.5, "Se": 15.7, "O": 15.0}}, "ground_state": {"method": "r²SCAN+U", "program": "our DFT code", "energy_above_hull_meV_per_atom": 0, "magnetic_order": "ferrimagnetic"}, "notes_on_the_results": {"notes": ["The remaining notes are on the crystal's structure and ground state.", "Its opposed Fe moments are equal, as in an antiferromagnet, and it counts as ferrimagnetic only because no symmetry relates their sites."]}, "run_times": {"this_property": ["Our DFT code, r²SCAN+U single point with Bader charges (40 atoms, 90 k-points, spin-polarised): 2.6 min on 16 vCPUs (AMD EPYC)."]}}